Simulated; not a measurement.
{"formula": "LaMgIrO6", "space_group": "P312", "property": "lattice thermal conductivity", "of": {"temperature_K": 300}, "method": {"name": "harmonic phonons by finite displacements in r²SCAN", "program": "Our DFT code for the forces and phonopy 4.13 for the interpolation, with our own scripts for the force constants and sums", "known_error": "In our tests of r²SCAN, 11 of 136 crystals with a measured structure had an imaginary mode, and in 7 crystals whose lowest mode was at 20i to 73i cm⁻¹, VASP's lay within 9 cm⁻¹ of it."}, "notes": ["The electrons are smeared by 0.15 eV, which weakens any anomaly that comes from the Fermi surface.", "The k-points can move a metal's low modes far: in our tests a denser mesh raised one by half in one metal, and made a large imaginary one real in another.", "The spectrum is that of this magnetic state, and weak moments that the real metal lacks could hide an instability.", "The values leave out spin–orbit coupling.", "The remaining notes are on the crystal's structure and ground state.", "Without a U, r²SCAN can turn an insulating oxide or halide with moments into a metal.", "The magnetic orders were compared without spin–orbit coupling, which is strong on Ir, and can change which is lowest.", "r²SCAN can give a metal moments that are too large, or that the real one lacks, and can choose the wrong order."], "caution": "The crystal's structure or ground state is in some doubt; see the notes after the results.", "values": {"conductivity_W_per_m_K": null}, "structure": {"cell": {"a": 5.208, "c": 5.134}, "sites": [["La", "1a", 0, 0, 0], ["Mg", "1d", "1/3", "2/3", 0.5], ["Ir", "1f", "2/3", "1/3", 0.5], ["O", "6l", 0.3792, 0.0237, 0.7096]], "relaxed_in": "r²SCAN", "starting_structure": "a calculated one from the Alexandria database"}, "ground_state": {"method": "r²SCAN", "program": "our DFT code", "energy_above_hull_meV_per_atom": 76, "magnetic_order": "ferromagnetic"}, "notes_on_the_results": {"notes": ["No conductivity was calculated, since the Boltzmann equation needs every phonon to be real.", "There are imaginary modes at 1 of the 4 wavevectors that were calculated. The lowest calculated mode is 25i cm⁻¹ at L. It has 57% of its kinetic energy on La, 21% on Ir and 19% on O, and moves the atoms mostly perpendicular to c. So in r²SCAN the crystal would distort at 0 K, but that functional can invent such a mode in a magnetic metal. In our test it gave a stable ferromagnet (hcp Co) a mode of about 250i cm⁻¹ in two codes, where PBEsol has a real one at 266 cm⁻¹.", "The remaining notes are on the crystal's structure and ground state.", "The Ir ions lie on a symmetry axis and, by a rough count from the net moment, may have their d level partly filled. Uniform strains that split it led to no clearly lower state, but no run started from a Jahn–Teller distortion that alternates from ion to ion. So r²SCAN could have missed a gap that needs such a distortion, or an order of the orbitals or charges."]}, "run_times": {"this_property": ["Our DFT code, r²SCAN single point (9 atoms, 648 k-points, spin-polarised): 45 s on 4 vCPUs (AMD EPYC).", "Our DFT code, r²SCAN single point, 76 runs (spin-polarised): from 21 s (9 atoms, 648 k-points) to 2.8 min (18 atoms, 768 k-points) on 16 vCPUs, summing to 99 min.", "phonopy, phonon spectrum and thermal properties from given force constants (9 atoms): 1 s on 4 vCPUs (Intel Xeon).", "phonopy, phonon density of states from given force constants (9 atoms): 1 s on 4 vCPUs (Intel Xeon).", "Together these used 26 vCPU-hours."]}}